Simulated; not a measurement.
{"material": "CuPd(110) on In₂O₃(11−20) (corundum structure)", "family": "metal films on oxides and halides", "design": {"metal": "CuPd(110)", "substrate": "rh-In2O3(11-20)"}, "interface": "CuPd(110) on In₂O₃(11−20) (corundum structure)", "metal_structure": "caesium chloride", "model": "A clean film on a clean face, at 0 K. It is strained to a common cell with at least six of its atoms to a layer, and never to a smaller one or a multiple of that, even where the two lattices match, so it usually meets the face at many different sites. The work of adhesion is the work to part them, or twice the metal's surface energy if that is less. The contact angle follows from it by the Young–Dupré equation.", "method": "r²SCAN+rVV10 with PAW at 450 eV, in the DFT code. The learned potential PET-MAD searched for the face's reconstruction and the film's placing, and DFT relaxed the lowest that it found, with the ceramic's lower half held and the film's outer layers rigid. There is no dipole correction. Each material's crystal and surface energy, and an insulator's band edges, were calculated once beforehand, and aren't among this design's timed runs.", "check_against_measurements": {"summary": "The work of adhesion was compared with published wetting, mostly read at second hand (Harding 1970, Ogino 1973, Li 1992, Gladkikh 2015, and others). Nearly all is of liquid drops, whose works were divided by 0.78, the median ratio of the liquids' measured tensions to the calculated surface energies. On 46 pairs, changes were 0.73 J/m² off, against 0.84 for predicting none, but changes of substrate alone were no better than predicting none, and Fe, Co and Ni on silica came out about 1 J/m² too low. So the least change is supported only for a change of metal. A single contact angle, fitted to all pairs, does better, at 0.60. Pairs that reacted in the laboratory were left out, though some are allowed here, such as Ti on MgO. The angle was not scored, and the height and the barrier are unchecked. Three pairs that were found later, on Y₂O₃ and BaTiO₃, were missed by 0.4 to 0.6 J/m², and leave those figures nearly as they are. Only 16 of the listed crystals were compared, so the rest are unchecked, as are films of Sb, Bi and compounds.", "properties": {"work of adhesion": {"bar": "missed, with an error in a change of 0.73 J/m² where at most 0.45 was allowed, and 73% of signs right where 80% were needed", "least_change_taken_as_resolved": "0.8 J/m²"}}, "failed": {"a work of adhesion's change between two substrates": "an error in a change of 0.68 J/m², against a bar of 0.45 and 0.60 for predicting no change"}}, "warnings": ["A barrier below about 1 eV may be no barrier at all, since r²SCAN's Fermi level stops near its own conduction edge, which lies up to 0.8 eV below HSE06's.", "The film is perfectly ordered, and none of its elements is let gather at a face. Its contact angle is only formal."], "caution": "Some of these results are doubtful; see the notes after them.", "work_of_adhesion_J_per_m2": 1.58, "work_to_part_J_per_m2": 1.58, "work_to_part_before_sides_relax_J_per_m2": 2.02, "work_to_part_by_PET_MAD_J_per_m2": 1.18, "given_back_as_sides_relax_J_per_m2": {"film": 0.06, "ceramic": 0.37}, "contact_angle_degrees": 101, "metal_surface_energy_J_per_m2": 1.95, "ceramic_surface_energy_mean_of_both_faces_J_per_m2": 1.7, "first_layer_above_highest_ceramic_atom_angstrom": 1.33, "first_layer_to_nearest_ceramic_atom": {"Cu–O": {"least_angstrom": 1.92, "mean_angstrom": 2.39, "film_atoms": 11, "film_atoms_near_the_least": 7, "near_means_within_angstrom": 0.35}, "Cu–In": {"least_angstrom": 2.64, "mean_angstrom": 2.99, "film_atoms": 11, "film_atoms_near_the_least": 7, "near_means_within_angstrom": 0.35}, "Pd–O": {"least_angstrom": 2.18, "mean_angstrom": 2.59, "film_atoms": 11, "film_atoms_near_the_least": 6, "near_means_within_angstrom": 0.35}, "Pd–In": {"least_angstrom": 2.67, "mean_angstrom": 2.93, "film_atoms": 11, "film_atoms_near_the_least": 9, "near_means_within_angstrom": 0.35}}, "in_the_top_angstrom_of_a_cell_of_the_bare_face": "3 O and 4 In", "area_angstrom2": 137.9, "film_principal_strains": [0.0413, -0.0321], "angle_as_laid_between_film_shortest_in_plane_bond_and_face_shortest_repeat_degrees": 24.0, "k_mesh": [3, 2, 1], "electron_barrier_with_HSE06_edges_eV": -0.13, "ceramic_HSE06_gap_on_its_mesh_eV": 2.8, "barrier_range_over_the_middle_atoms_eV": 0.69, "barrier_definition": "The bulk's HSE06 conduction edge, lined up on the electrostatic potential at the slab's middle atoms, less the slab's r²SCAN+rVV10 Fermi level. The range is the span of those atoms' line-ups. That span is between single sites of a thin, relaxed slab, and isn't the mean's error. In 173 test designs the innermost atoms alone moved the mean by at most about 0.25 eV.", "bulk_HSE06_and_r2SCAN_edges_seconds_on_16_CPUs": 55, "crystals": ["CuPd is indexed in Pm-3m, with a = 2.966 Å, as DFT relaxed it. It started from the Crystallography Open Database's entry 9008813, which PET-MAD relaxed first."], "structure_relaxed_by_PET_MAD": {"cell_angstrom": [[-7.578, 5.765, 0.0], [-8.77, -11.529, 0.0], [0.0, 0.0, 26.538]], "elements": ["O", "O", "O", "O", "O", "O", "O", "O", "O", "In", "In", "In", "In", "In", "In", "In", "In", "In", "In", "In", "In", "O", "O", "O", "O", "O", "O", "O", "O", "O", "O", "O", "O", "O", "O", "O", "O", "O", "O", "In", "In", "In", "In", "In", "In", "In", "In", "In", "In", "In", "In", "O", "O", "O", "O", "O", "O", "O", "O", "O", "O", "O", "O", "O", "O", "O", "O", "O", "O", "In", "In", "In", "In", "In", "In", "In", "In", "In", "In", "In", "In", "O", "O", "O", "O", "O", "O", "O", "O", "O", "Pd", "Pd", "Pd", "Pd", "Pd", "Pd", "Pd", "Pd", "Pd", "Pd", "Pd", "Cu", "Cu", "Cu", "Cu", "Cu", "Cu", "Cu", "Cu", "Cu", "Cu", "Cu", "Pd", "Pd", "Pd", "Pd", "Pd", "Pd", "Pd", "Pd", "Pd", "Pd", "Pd", "Cu", "Cu", "Cu", "Cu", "Cu", "Cu", "Cu", "Cu", "Cu", "Cu", "Cu", "Pd", "Pd", "Pd", "Pd", "Pd", "Pd", "Pd", "Pd", "Pd", "Pd", "Pd", "Cu", "Cu", "Cu", "Cu", "Cu", "Cu", "Cu", "Cu", "Cu", "Cu", "Cu", "Pd", "Pd", "Pd", "Pd", "Pd", "Pd", "Pd", "Pd", "Pd", "Pd", "Pd", "Cu", "Cu", "Cu", "Cu", "Cu", "Cu", "Cu", "Cu", "Cu", "Cu", "Cu"], "positions_angstrom": [[-11.429, -5.822, 5.5], [-3.057, -0.058, 5.5], [-11.032, -0.058, 5.5], [-13.062, -3.127, 5.596], [-4.689, 2.638, 5.596], [-5.086, -3.127, 5.596], [-8.126, -7.645, 5.654], [-7.332, 3.884, 5.654], [-7.729, -1.881, 5.654], [-11.336, -3.998, 6.477], [-2.963, 1.767, 6.477], [-3.36, -3.998, 6.477], [-9.262, -0.846, 6.415], [-9.659, -6.61, 6.415], [-1.286, -0.846, 6.415], [-12.759, -1.184, 6.22], [-13.156, -6.949, 6.22], [-4.784, -1.184, 6.22], [-7.486, -9.426, 6.447], [-6.691, 2.103, 6.447], [-7.089, -3.662, 6.447], [-11.034, -2.055, 7.247], [-11.431, -7.819, 7.247], [-3.059, -2.055, 7.247], [-9.149, -4.437, 6.888], [-9.546, -10.202, 6.888], [-8.752, 1.328, 6.888], [-14.225, -5.526, 7.271], [-5.852, 0.238, 7.271], [-6.25, -5.526, 7.271], [-6.567, -8.587, 8.182], [-5.773, 2.942, 8.182], [-6.17, -2.822, 8.182], [-8.871, -0.872, 8.562], [-9.268, -6.637, 8.562], [-0.895, -0.872, 8.562], [-11.483, -4.905, 8.458], [-3.111, 0.86, 8.458], [-11.086, 0.86, 8.458], [-7.32, -7.002, 9.194], [-6.526, 4.527, 9.194], [-6.923, -1.238, 9.194], [-13.413, -4.527, 9.194], [-5.04, 1.238, 9.194], [-5.437, -4.527, 9.194], [-9.425, -4.527, 9.194], [-9.822, -10.291, 9.194], [-9.028, 1.238, 9.194], [-10.911, -1.238, 9.194], [-11.308, -7.002, 9.194], [-2.935, -1.238, 9.194], [-15.447, -4.842, 9.878], [-7.073, 0.888, 9.878], [-7.461, -4.878, 9.892], [-5.269, -6.706, 9.987], [-13.241, -6.649, 9.979], [-4.864, -0.893, 9.963], [-10.142, -2.922, 10.292], [-10.482, -8.671, 10.23], [-9.732, 2.866, 10.257], [-10.399, -5.919, 10.968], [-2.031, -0.098, 11.034], [-10.022, -0.111, 10.963], [-13.184, -4.024, 11.334], [-4.867, 1.933, 11.216], [-5.218, -3.854, 11.232], [-7.606, -7.172, 11.415], [-6.835, 4.373, 11.37], [-7.184, -1.367, 11.455], [-11.086, -4.499, 12.27], [-3.107, 1.139, 12.296], [-3.431, -4.65, 12.295], [-9.217, -1.85, 11.971], [-9.628, -7.706, 11.901], [-8.836, 3.818, 11.948], [-13.137, -1.982, 11.9], [-13.509, -7.614, 11.859], [-5.082, -1.886, 11.869], [-15.135, -4.967, 11.952], [-6.716, 0.814, 11.984], [-7.102, -4.981, 12.001], [-11.225, -2.445, 12.766], [-11.634, -8.237, 12.636], [-3.235, -2.458, 12.826], [-8.797, -3.898, 12.553], [-8.902, -9.479, 12.915], [-8.402, 1.813, 12.659], [-13.932, -6.114, 13.332], [-4.951, -0.054, 12.877], [-5.33, -5.878, 12.856], [-18.81, -12.04, 14.571], [-13.852, -2.672, 14.717], [-12.421, -5.162, 14.665], [-16.442, -7.39, 14.647], [-20.139, -9.487, 14.805], [-23.889, -11.616, 14.722], [-17.696, -4.86, 14.561], [-21.491, -6.857, 14.813], [-25.118, -9.032, 14.654], [-18.926, -2.147, 14.74], [-15.055, -9.983, 14.783], [-17.554, -9.788, 14.574], [-21.377, -11.854, 14.74], [-20.067, -14.321, 14.691], [-15.081, -5.084, 14.817], [-18.987, -7.142, 14.548], [-22.653, -9.213, 14.73], [-16.38, -2.476, 14.597], [-20.168, -4.506, 14.868], [-23.957, -6.682, 14.686], [-17.589, 0.065, 14.638], [-13.902, -7.645, 14.755], [-16.758, -10.966, 16.804], [-20.515, -13.047, 16.837], [-10.504, -4.161, 16.756], [-14.206, -6.226, 16.891], [-18.043, -8.382, 16.757], [-21.791, -10.443, 16.842], [-15.532, -3.627, 16.827], [-19.226, -5.788, 16.8], [-23.08, -7.822, 16.858], [-16.786, -1.075, 16.79], [-20.579, -3.059, 16.869], [-19.254, -10.735, 16.804], [-14.249, -1.261, 16.826], [-12.992, -3.856, 16.817], [-16.72, -5.974, 16.768], [-20.553, -8.047, 16.856], [-24.317, -10.177, 16.82], [-18.049, -3.413, 16.772], [-21.767, -5.422, 16.873], [-18.001, -13.338, 16.733], [-19.269, -0.721, 16.807], [-15.516, -8.54, 16.808], [-18.726, -12.055, 18.941], [-13.725, -2.622, 18.941], [-12.456, -5.242, 18.941], [-16.226, -7.338, 18.941], [-19.995, -9.434, 18.941], [-23.765, -11.531, 18.941], [-17.495, -4.718, 18.941], [-21.265, -6.814, 18.941], [-25.034, -8.91, 18.941], [-18.765, -2.098, 18.941], [-14.956, -9.958, 18.941], [-17.476, -9.696, 18.941], [-21.245, -11.793, 18.941], [-19.976, -14.413, 18.941], [-14.975, -4.98, 18.941], [-18.745, -7.076, 18.941], [-22.515, -9.172, 18.941], [-16.245, -2.36, 18.941], [-20.015, -4.456, 18.941], [-23.784, -6.552, 18.941], [-17.514, 0.26, 18.941], [-13.706, -7.6, 18.941], [-16.841, -11.007, 21.038], [-20.61, -13.103, 21.038], [-10.571, -4.194, 21.038], [-14.341, -6.29, 21.038], [-18.11, -8.386, 21.038], [-21.88, -10.482, 21.038], [-15.61, -3.67, 21.038], [-19.38, -5.766, 21.038], [-23.15, -7.862, 21.038], [-16.88, -1.05, 21.038], [-20.649, -3.146, 21.038], [-19.36, -10.745, 21.038], [-14.36, -1.312, 21.038], [-13.091, -3.932, 21.038], [-16.86, -6.028, 21.038], [-20.63, -8.124, 21.038], [-24.4, -10.22, 21.038], [-18.13, -3.408, 21.038], [-21.899, -5.504, 21.038], [-18.091, -13.365, 21.038], [-19.399, -0.788, 21.038], [-15.591, -8.648, 21.038]]}, "structure_relaxed_by_DFT": {"cell_angstrom": [[-7.578, 5.765, 0.0], [-8.77, -11.529, 0.0], [0.0, 0.0, 26.538]], "elements": ["O", "O", "O", "O", "O", "O", "O", "O", "O", "In", "In", "In", "In", "In", "In", "In", "In", "In", "In", "In", "In", "O", "O", "O", "O", "O", "O", "O", "O", "O", "O", "O", "O", "O", "O", "O", "O", "O", "O", "In", "In", "In", "In", "In", "In", "In", "In", "In", "In", "In", "In", "O", "O", "O", "O", "O", "O", "O", "O", "O", "O", "O", "O", "O", "O", "O", "O", "O", "O", "In", "In", "In", "In", "In", "In", "In", "In", "In", "In", "In", "In", "O", "O", "O", "O", "O", "O", "O", "O", "O", "Pd", "Pd", "Pd", "Pd", "Pd", "Pd", "Pd", "Pd", "Pd", "Pd", "Pd", "Cu", "Cu", "Cu", "Cu", "Cu", "Cu", "Cu", "Cu", "Cu", "Cu", "Cu", "Pd", "Pd", "Pd", "Pd", "Pd", "Pd", "Pd", "Pd", "Pd", "Pd", "Pd", "Cu", "Cu", "Cu", "Cu", "Cu", "Cu", "Cu", "Cu", "Cu", "Cu", "Cu", "Pd", "Pd", "Pd", "Pd", "Pd", "Pd", "Pd", "Pd", "Pd", "Pd", "Pd", "Cu", "Cu", "Cu", "Cu", "Cu", "Cu", "Cu", "Cu", "Cu", "Cu", "Cu", "Pd", "Pd", "Pd", "Pd", "Pd", "Pd", "Pd", "Pd", "Pd", "Pd", "Pd", "Cu", "Cu", "Cu", "Cu", "Cu", "Cu", "Cu", "Cu", "Cu", "Cu", "Cu"], "positions_angstrom": [[-11.429, -5.822, 5.5], [-3.057, -0.058, 5.5], [-11.032, -0.058, 5.5], [-13.062, -3.127, 5.596], [-4.689, 2.638, 5.596], [-5.086, -3.127, 5.596], [-8.126, -7.645, 5.654], [-7.332, 3.884, 5.654], [-7.729, -1.881, 5.654], [-11.336, -3.998, 6.477], [-2.963, 1.767, 6.477], [-3.36, -3.998, 6.477], [-9.262, -0.846, 6.415], [-9.659, -6.61, 6.415], [-1.286, -0.846, 6.415], [-12.759, -1.184, 6.22], [-13.156, -6.949, 6.22], [-4.784, -1.184, 6.22], [-7.486, -9.426, 6.447], [-6.691, 2.103, 6.447], [-7.089, -3.662, 6.447], [-11.034, -2.055, 7.247], [-11.431, -7.819, 7.247], [-3.059, -2.055, 7.247], [-9.149, -4.437, 6.888], [-9.546, -10.202, 6.888], [-8.752, 1.328, 6.888], [-14.225, -5.526, 7.271], [-5.852, 0.238, 7.271], [-6.25, -5.526, 7.271], [-6.567, -8.587, 8.182], [-5.773, 2.942, 8.182], [-6.17, -2.822, 8.182], [-8.871, -0.872, 8.562], [-9.268, -6.637, 8.562], [-0.895, -0.872, 8.562], [-11.483, -4.905, 8.458], [-3.111, 0.86, 8.458], [-11.086, 0.86, 8.458], [-7.32, -7.002, 9.194], [-6.526, 4.527, 9.194], [-6.923, -1.238, 9.194], [-13.413, -4.527, 9.194], [-5.04, 1.238, 9.194], [-5.437, -4.527, 9.194], [-9.425, -4.527, 9.194], [-9.822, -10.291, 9.194], [-9.028, 1.238, 9.194], [-10.911, -1.238, 9.194], [-11.308, -7.002, 9.194], [-2.935, -1.238, 9.194], [-15.444, -4.839, 9.861], [-7.073, 0.892, 9.86], [-7.457, -4.87, 9.875], [-5.267, -6.706, 9.967], [-13.242, -6.649, 9.967], [-4.864, -0.895, 9.953], [-10.127, -2.906, 10.257], [-10.456, -8.657, 10.21], [-9.721, 2.875, 10.243], [-10.393, -5.893, 10.939], [-2.028, -0.076, 11.0], [-10.017, -0.104, 10.942], [-13.172, -4.018, 11.316], [-4.866, 1.944, 11.192], [-5.198, -3.841, 11.211], [-7.602, -7.168, 11.394], [-6.837, 4.384, 11.356], [-7.186, -1.365, 11.431], [-11.082, -4.506, 12.295], [-3.095, 1.159, 12.288], [-3.416, -4.645, 12.286], [-9.211, -1.851, 11.952], [-9.634, -7.674, 11.896], [-8.835, 3.841, 11.943], [-13.129, -1.974, 11.89], [-13.525, -7.608, 11.859], [-5.094, -1.878, 11.878], [-15.13, -4.932, 11.939], [-6.718, 0.829, 11.97], [-7.102, -4.972, 11.992], [-11.206, -2.422, 12.729], [-11.639, -8.207, 12.582], [-3.226, -2.425, 12.812], [-8.818, -3.91, 12.51], [-8.897, -9.443, 12.905], [-8.42, 1.818, 12.61], [-13.944, -6.091, 13.334], [-4.947, -0.022, 12.851], [-5.326, -5.866, 12.823], [-18.777, -12.039, 14.553], [-13.832, -2.674, 14.694], [-12.393, -5.158, 14.626], [-16.417, -7.394, 14.604], [-20.097, -9.485, 14.768], [-23.845, -11.594, 14.711], [-17.664, -4.844, 14.524], [-21.446, -6.893, 14.771], [-25.081, -8.983, 14.626], [-18.892, -2.142, 14.714], [-15.028, -9.986, 14.753], [-17.514, -9.781, 14.529], [-21.33, -11.852, 14.704], [-20.045, -14.317, 14.655], [-15.044, -5.08, 14.78], [-18.949, -7.117, 14.523], [-22.61, -9.216, 14.697], [-16.34, -2.432, 14.56], [-20.143, -4.498, 14.833], [-23.909, -6.637, 14.665], [-17.539, 0.081, 14.615], [-13.87, -7.642, 14.724], [-16.861, -10.998, 16.747], [-20.612, -13.11, 16.795], [-10.609, -4.204, 16.694], [-14.298, -6.282, 16.844], [-18.136, -8.428, 16.697], [-21.894, -10.499, 16.792], [-15.642, -3.674, 16.765], [-19.313, -5.829, 16.757], [-23.18, -7.869, 16.799], [-16.874, -1.108, 16.742], [-20.676, -3.12, 16.818], [-19.373, -10.799, 16.767], [-14.356, -1.331, 16.792], [-13.11, -3.933, 16.781], [-16.82, -6.03, 16.718], [-20.666, -8.122, 16.818], [-24.434, -10.225, 16.782], [-18.159, -3.46, 16.741], [-21.874, -5.498, 16.824], [-18.096, -13.383, 16.704], [-19.368, -0.779, 16.774], [-15.616, -8.592, 16.761], [-18.705, -12.049, 18.878], [-13.705, -2.616, 18.878], [-12.436, -5.237, 18.878], [-16.205, -7.333, 18.878], [-19.975, -9.429, 18.878], [-23.745, -11.525, 18.878], [-17.475, -4.713, 18.878], [-21.244, -6.809, 18.878], [-25.014, -8.905, 18.878], [-18.744, -2.092, 18.878], [-14.936, -9.953, 18.878], [-17.455, -9.691, 18.878], [-21.225, -11.787, 18.878], [-19.955, -14.408, 18.878], [-14.955, -4.975, 18.878], [-18.725, -7.071, 18.878], [-22.494, -9.167, 18.878], [-16.225, -2.354, 18.878], [-19.994, -4.451, 18.878], [-23.764, -6.547, 18.878], [-17.494, 0.266, 18.878], [-13.686, -7.595, 18.878], [-16.821, -11.001, 20.976], [-20.59, -13.098, 20.976], [-10.551, -4.189, 20.976], [-14.32, -6.285, 20.976], [-18.09, -8.381, 20.976], [-21.86, -10.477, 20.976], [-15.59, -3.664, 20.976], [-19.36, -5.761, 20.976], [-23.129, -7.857, 20.976], [-16.86, -1.044, 20.976], [-20.629, -3.14, 20.976], [-19.34, -10.739, 20.976], [-14.34, -1.306, 20.976], [-13.07, -3.927, 20.976], [-16.84, -6.023, 20.976], [-20.61, -8.119, 20.976], [-24.379, -10.215, 20.976], [-18.11, -3.403, 20.976], [-21.879, -5.499, 20.976], [-18.071, -13.36, 20.976], [-19.379, -0.782, 20.976], [-15.57, -8.643, 20.976]]}, "notes_on_the_results": {"known_limit": "The size of a negative barrier is unsure. Such a value says only that this method finds no barrier, with r²SCAN+rVV10's Fermi level above even HSE06's bulk conduction edge. Electrons can then enter the ceramic and bend its bands over 1 to 3 nm, so the value depends on the depth at which it's read, which here is the middle of a thin slab. On TiO₂ and titanates, and less so on NaTaO₃ and WO₃, a negative value may come more from the line-up than from bending, as it depends on which atoms place the edge. Which atoms place the edge correctly wasn't established.", "warnings": ["The ceramic's top, from which the height is taken, is at its highest O, and 0.46 Å above the bare face's. Of the atoms in its outer 1 Å, 2 of 9 O have risen by 0.19 to 0.46 Å, 3 of 12 In have risen by 0.13 to 0.14 Å and 2 of 9 O have sunk by 0.16 to 0.19 Å. The rest have kept their heights within 0.1 Å."]}, "run_times": ["search of a film's placings with PET-MAD (178 atoms): 184 s on 16 vCPUs (AMD EPYC).", "r²SCAN+rVV10 relaxation of a slab, 5 runs (88 to 178 atoms): 69 to 747 s each on 16 vCPUs (AMD EPYC, Intel Xeon).", "r²SCAN+rVV10 levels of a slab (178 atoms): 266 s on 16 vCPUs (Intel Xeon)."]}